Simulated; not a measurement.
{"formula": "AgSn2Sb2", "space_group": "C2/m", "property": "electric field gradients and quadrupole couplings", "method": {"name": "r²SCAN+rVV10", "program": "dft", "known_error": "In our tests on 74 crystals, 83 quadrupole couplings of various elements lay typically 10% from the measured ones, and within 25% four times in five, though small ones can be far off."}, "notes": ["The gradients are for atoms at rest. Vzz is the tensor's principal value of largest size. A coupling is the size of eQVzz/h, for the isotope's tabulated quadrupole moment Q (Stone, IAEA, INDC(NDS)-0833, 2021).", "Spin–orbit coupling is left out, which can move the gradients at and beside Sn and Sb. In our tests it moved some heavy elements' by next to nothing, and Bi's in Bi₂Se₃ by over half."], "caution": "Some of these results are doubtful; see the notes after them.", "structure": {"cell": {"a": 7.543, "b": 4.356, "c": 8.825, "beta": 107.04}, "sites": [["Ag", "2a", 0, 0, 0], ["Sn", "4i", 0.1263, 0, 0.3707], ["Sb", "4i", 0.3969, 0, 0.1894]], "relaxed_in": "r²SCAN+rVV10", "starting_structure": "a calculated one from the Alexandria database"}, "values": {"sites": {"Ag": {"Vzz_1e21_V_per_m2": -0.22, "asymmetry": 0.06}, "Sn": {"Vzz_1e21_V_per_m2": 4.07, "asymmetry": 0.04}, "Sb": {"Vzz_1e21_V_per_m2": 0.83, "asymmetry": 0.87, "Vzz_axis": "at 71° to its shortest bond (to Sn)", "isotope": "121Sb", "quadrupole_coupling_size_MHz": 10.9, "highest_NQR_line_MHz": 2.94}}}, "ground_state": {"method": "r²SCAN+rVV10", "program": "dft", "energy_above_hull_meV_per_atom": 85, "magnetic_order": "none"}, "notes_on_the_results": {"notes": ["At Sb, a coarser mesh of k-points changes the gradient by 8%.", "By Löwdin's projections, Sb's p orbital along the axis of Vzz holds 1.19 electrons, and the two across it 1.15 each on average. These counts move charge from anions to cations, so they compare only between sites with like neighbours, and to about 0.03 electron. In our tests an imbalance of under 0.2 electron followed the gradient poorly.", "At Ag and Sn, a coarser mesh of k-points may change the gradient by up to a quarter, or by 0.04 × 10²¹ V/m² where it is small.", "Where the asymmetry is near 1, Vzz's sign and axis say little.", "The remaining notes are on the crystal's structure and ground state.", "The crystal's structure is within 0.1 Å of space group R-3m."]}, "run_times": {"this_property": ["r²SCAN+rVV10 single point with electric field gradients, 2 runs (5 atoms): 12 s (1,575 k-points) and 22 s (3,249 k-points) on 16 vCPUs (AMD EPYC).", "r²SCAN+rVV10 single point (5 atoms, 720 k-points): 11 s on 16 vCPUs (AMD EPYC).", "Together these used 12 vCPU-minutes."]}}